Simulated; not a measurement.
{"formula": "SmRh2", "space_group": "Fd-3m", "property": "relaxed structure and ground state", "method": {"name": "RPBE", "program": "our DFT code", "in_general": "The crystal is relaxed with density functional theory in our DFT code, a plane-wave PAW code, using RPBE, a GGA functional, with spin. DFT starts from a learned potential's guess (PET-MAD or PET-OMat) where that lies near the starting structure, and from the starting structure too where the guess goes far. A few collinear magnetic orders are tried wherever a moment survives, and the relaxation keeps the starting symmetry unless such an order lowers it. All this is at 0 K, for perfectly ordered crystals, without zero-point energy, spin–orbit coupling, a Hubbard U or long-range dispersion forces.", "caveats": ["Holding 4f in the core can leave false steps in formation energy against La and Lu, which keep it in the valence. We haven't measured them in RPBE. A frozen 4f shell overstates the lanthanides' contraction. In our r²SCAN tests against measured cells, insulators' volumes were typically 2% too large with Pr or Nd and 1 to 2% too small with Dy to Tm, against 0.5% too large with Y, La or Lu.", "Our PAW files hold the 4f electrons of Sm in the core, as those of a trivalent ion, so its 4f moments and levels are left out unless a method treats that shell by name."]}, "notes": ["Sm is calculated as trivalent, with its 4f electrons held in the core, so their moment and levels are left out. Its PAW file is pslibrary's, regenerated by Quantum ESPRESSO 7.5's atomic code with an added f projector that was set by agreement with VASP.", "Holding 4f in the core can leave false steps in formation energy against La and Lu, which keep it in the valence. We haven't measured them in RPBE. A frozen 4f shell overstates the lanthanides' contraction. In our r²SCAN tests against measured cells, insulators' volumes were typically 2% too large with Pr or Nd and 1 to 2% too small with Dy to Tm, against 0.5% too large with Y, La or Lu."], "structure": {"origin_choice": 2, "cell": {"a": 7.67}, "sites": [["Sm", "8a", 0.125, 0.125, 0.125], ["Rh", "16d", 0.5, 0.5, 0.5]], "relaxed_in": "RPBE", "starting_structure": "a measured one from the Crystallography Open Database", "before_relaxation": {"space_group": "Fd-3m", "origin_choice": 2, "cell": {"a": 7.54}, "sites": [["Sm", "8a", 0.125, 0.125, 0.125], ["Rh", "16d", 0.5, 0.5, 0.5]]}}, "values": {"volume_Å3_per_atom": 18.8, "density_g_per_cm3": 10.48, "formation_energy_eV_per_atom": -0.674, "band_gap_eV": 0.0, "magnetic_order_without_4f_moments": "none"}, "measured": ["Measured at an unlisted temperature: a = 7.540 Å (Zeitschrift für Metallkunde 64, 197, 1973; COD 1538084). The relaxed volume is 5.3% larger."], "notes_on_the_results": {"notes": ["Relaxed SmRh₂: space group Fd-3m, 6 atoms in the primitive cell, 18.80 Å³ per atom, 10.48 g/cm³", "Neighbours: Sm has 12 Rh at 3.18 Å and 4 Sm at 3.32 Å. Rh has 6 Rh at 2.71 Å and 6 Sm at 3.18 Å [icosahedron].", "Formation energy: −0.674 eV per atom, from rhombohedral Sm (space group R-3m) and fcc Rh (space group Fm-3m).", "Magnetism: no moments. No lower state came from starting with parallel spins. Sm's 4f moment is left out, since its 4f electrons are held in the core.", "Band gap (RPBE): none, so it is a metal. The density of states at the Fermi level, averaged over about 0.1 eV, is 0.50 per eV per atom."]}, "run_times": {"this_calculation": ["The learned potential PET-OMat, first guess at the structure, which DFT may not use (6 atoms): 7 s on 4 vCPUs (AMD EPYC).", "Our DFT code, RPBE single point, 5 runs (6 atoms): from 2 s (5×5×5 k-mesh, spin-polarised) to 7 s (7×7×7 k-mesh, spin-polarised, light settings) on 4 vCPUs (AMD EPYC), summing to 19 s.", "Our DFT code, RPBE relaxation (6 atoms, 7×7×7 k-mesh, 5 steps): 8 s on 4 vCPUs (AMD EPYC).", "Our DFT code, RPBE single point with band energies (6 atoms, 432 k-points, bands at 72 k-points): 7 s on 4 vCPUs (AMD EPYC).", "Together these used 2.7 vCPU-minutes."]}}